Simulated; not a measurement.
{"formula": "Sc5Mg2RuIr2", "space_group": "P4/mbm", "property": "orbital make-up of the electronic states", "method": {"name": "r²SCAN, with Löwdin's projections of the states", "program": "our DFT code", "known_error": "In our tests on 61 crystals, our DFT code and VASP agreed within 0.05 eV on a centre and 1 point on a share nine times in ten, but another choice of orbitals often changes a share by 10 to 60% of itself, and typically moves a centre by 0.1 eV, or by 0.3 for an early metal's d and 0.7 for a metal's p."}, "notes": ["Our DFT code projects the states on free atoms' orbitals, made orthogonal by Löwdin's method, and our own script averages over energy, so counts and shares are approximate.", "A shell's centre is the mean energy of the middle 80% of its filled states, over all its element's atoms, and its marks are the means around their 10% and 90% points. Its count includes its share of the bonds, so a formally empty shell has one too.", "Energies are from the Fermi level, and states are counted down to −12 eV, or −17 for Sc 3d. A shell may have gaps between its marks, so its centre is a mean and needn't be a level. Weight in a distant band can pull a mark far out, and the centre too.", "Densities of states are of both spins, and are converged to about 5%, except beside narrow peaks and in dips. Those at the Fermi level are averaged over about 0.1 eV, so beside a steep edge they take in its tail.", "The rest of the states lies in shells that aren't named, such as most elements' outer s, or in no orbital, as between the atoms. Most metals' empty p shells aren't projected on, so their neighbours' counts and shares take in part of that weight.", "The d shell of Sc is wide enough to take in part of the neighbours' states, so its weight in the filled states and at the Fermi level can be too high.", "These states are calculated without spin–orbit coupling, which would split Ir 5d."], "values": {"filled_shells": {"Sc 3d": {"electrons_per_atom": 1.9, "centre_eV": -1.98, "lower_mark_eV": -3.7, "upper_mark_eV": -0.3}, "Ru 4d": {"electrons_per_atom": 7.6, "centre_eV": -1.98, "lower_mark_eV": -3.0, "upper_mark_eV": -1.1}, "Ir 5d": {"electrons_per_atom": 8.2, "centre_eV": -2.81, "lower_mark_eV": -3.8, "upper_mark_eV": -1.6}}, "states_at_the_fermi_level_per_eV_per_atom": 0.92, "mean_states_per_eV_per_atom_in_ranges_from_the_fermi_level": {"−1.5 to 0 eV": 0.64, "−0.3 to 0 eV": 0.66, "0 to 0.3 eV": 0.69, "0 to 1.5 eV": 0.67}, "shares_at_the_fermi_level_percent": {"Sc 3d": 52, "Ir 5d": 9, "Ru 4d": 4, "the rest": 34}, "states_at_the_fermi_level_per_eV_per_atom_of_its_element": {"Sc 3d": 0.96, "Ru 4d": 0.39, "Ir 5d": 0.43}}, "structure": {"cell": {"a": 11.133, "c": 3.255}, "sites": [["Sc", "2c", 0, 0.5, 0.5], ["Sc", "8j", 0.0587, 0.1922, 0.5], ["Mg", "4g", 0.1818, 0.6818, 0], ["Ru", "2a", 0, 0, 0], ["Ir", "4g", 0.3656, 0.8656, 0]], "relaxed_in": "r²SCAN", "starting_structure": "a calculated one from the Alexandria database"}, "ground_state": {"method": "r²SCAN", "program": "our DFT code", "energy_above_hull_meV_per_atom": 116, "magnetic_order": "none"}, "notes_on_the_results": {"notes": ["Within 1.5 eV of the Fermi level the density of states, per eV and atom and averaged over about 0.1 eV, is highest (0.92) at the Fermi level. It stays above half of that from −0.68 to +0.97 eV. Within 1.5 eV of the Fermi level it is lowest (0.38) at −0.80 eV."]}, "run_times": {"this_property": ["Our DFT code, r²SCAN single point with density of states (20 atoms, 176 k-points, 720-point k-mesh for the density of states): 32 s on 16 vCPUs (AMD EPYC)."]}}